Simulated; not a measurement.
{"formula": "Sr2Hf3O8", "space_group": "C2/m", "property": "point defect", "of": {"defect": "O vacancy", "site": ["O", "4i", 0.3969, 0, 0.5445]}, "method": {"name": "r²SCAN supercell at one k-point, searched from several starting structures in PBEsol, corrected for its size, and set against HSE06's band edges", "program": "VASP 6.6.1, with our DFT code for the band edges and the permittivity, and pydefect 0.10.1 for the correction", "known_error": "Seven anion vacancies' levels were 0.6 eV from measured ones on average; formation energies were 0.5 eV off for Schottky and Frenkel pairs, nearly all in halides, and a like calculation of neutral oxygen vacancies was 0.8 eV off."}, "notes": ["The remaining notes are on the crystal's structure and ground state.", "The gap in r²SCAN is typically 20 to 30% too narrow, by our tests."], "caution": "Some of these results are doubtful; see the notes after them.", "structure": {"cell": {"a": 11.859, "b": 6.515, "c": 5.451, "beta": 110.71}, "sites": [["Sr", "4i", 0.2798, 0, 0.8409], ["Hf", "2a", 0, 0, 0], ["Hf", "4h", 0, 0.2629, 0.5], ["O", "4i", 0.0961, 0, 0.4071], ["O", "4i", 0.3969, 0, 0.5445], ["O", "8j", 0.1027, 0.2169, 0.8912]], "relaxed_in": "r²SCAN", "starting_structure": "a calculated one from the Alexandria database"}, "values": {"host_band_gap_eV": 5.95, "stable_charges": [2, 1, 0], "further_charges_may_be_stable": true, "transition_levels": [{"charges": "+2/+1", "above_valence_band_eV": 3.31, "below_conduction_band_eV": 2.64}, {"charges": "+1/0", "above_valence_band_eV": 4.29, "below_conduction_band_eV": 1.66}], "formation_energy_with_fermi_level_at_valence_band_top_eV": {"+2": -6.34, "+1": -3.02, "0": 1.27}, "formation_energy_with_fermi_level_in_mid_gap_eV": -0.39, "growth_for_these_energies": {"favours_the_defect": "most", "chemical_potentials_from_elements_at_0_K_eV": {"O": -5.67}, "in_equilibrium_with": ["the phases into which the crystal would decompose, in its place", "solid HfO₂ from the Materials Project", "solid Hf₆O (structure by analogy)"]}, "opposite_growth": {"chemical_potentials_from_elements_at_0_K_eV": {"O": -1.1}, "in_equilibrium_with": ["the phases into which the crystal would decompose, in its place", "O₂ gas at 1000 K and 1 bar"], "adds_to_formation_energy_eV": 4.57}, "unpaired_electrons": {"+2": 0, "+1": 1, "0": 0}, "capture_of_a_carrier": {"charge_before": 1, "captures": "hole", "zero_phonon_line_eV": 3.32, "relaxation_energy_eV": 1.18, "mean_phonon_energy_meV": 45, "huang_rhys_factor": 25.8, "classical_barrier_to_nonradiative_capture_eV": 0.97, "emission_peak_if_radiative_eV": 2.14, "emission_width_at_300_K_eV": 0.65}}, "ground_state": {"method": "r²SCAN", "program": "our DFT code", "energy_above_hull_meV_per_atom": 69, "magnetic_order": "none"}, "notes_on_the_results": {"notes": ["Charges from +2 to 0 were calculated, in a supercell of 65 atoms whose images lie 9.9 Å apart. There, at one mean-value k-point, away from Γ, VASP relaxed eight defect structures with PBEsol, and then, with r²SCAN, the best at each charge that the defect held. A relaxation stops, often at its first step in the second functional, once it is predicted to gain under 4 meV more in the first or 8 meV in the second, and that gain is counted. One that runs out of steps may have up to 50 meV left. The size correction (after Kumagai and Oba) uses a static permittivity of 9.4 to 17.6 by axis. Of three sites it is on the one that is lowest at a charge of +2, by 0.01 and 0.26 eV in PBEsol. Its other charges were started only there, and on another site its levels may differ.", "Aligned by the mean electrostatic potential, HSE06's valence-band top lies 0.73 eV below r²SCAN's, and its conduction-band bottom 0.37 eV above r²SCAN's, whose gap is 4.86 eV with the supercell's settings. These values leave out spin–orbit coupling, which hardly changes the ground state's gap. Unless it is said below, a deep level stays put while those edges move, so its depth changes by that edge's shift.", "At a charge of +2, its 2 nearest Hf (at first 2.04 Å away) move about 0.3 Å outwards, and its nearest Sr (at first 2.47 Å away) moves about 0.3 Å outwards. At a charge of +1, with one unpaired electron and 61% of the atoms' spin on two Hf, its 2 nearest Hf (at first 2.04 Å away) move about 0.15 Å outwards, and its nearest Sr (at first 2.47 Å away) moves about 0.05 Å outwards. At a charge of 0, its 2 nearest Hf (at first 2.04 Å away) move about 0.1 Å outwards, and its nearest Sr (at first 2.47 Å away) moves about 0.05 Å inwards.", "These energies put the crystal 69 meV per atom above its competing phases of other formulas, so it is taken as level with them, which narrows the chemical potentials' range or fixes them.", "At a charge of +1 the defect can capture a hole from the valence-band top, which frees 3.32 eV. The atoms then move, by 4.3 amu^½ Å in mass-weighted distance, and give 1.18 eV to phonons, so the emission peaks at 2.14 eV. Of that relaxation, 0.41 eV is the correction for the cell's size, mostly for the ions' polarisation beyond it. The motion and its forces are only those within the cell. By the forces that set off that motion, the phonons' mean energy is 45 meV, and so the Huang–Rhys factor is 26. That makes the band 0.54 eV wide at half its height in the cold, and 0.65 eV at 300 K. The two states' parabolas cross 0.97 eV up, which is the classical barrier to capture without light. Any error in HSE06's gap passes into these energies. Stiff modes rule the phonons' mean energy, so the Huang–Rhys factor is a lower bound. The hole is taken from its band's edge, though by this method it first traps itself in this crystal, by 0.79 eV, which would lower the zero-phonon line by as much. In our tests in GaN, this method's emission peaks were 0.15 to 0.9 eV too low.", "No run was made at a negative charge, since the search stops where PBEsol shows no level of the defect's own for more electrons, so such a state isn't ruled out.", "O₂ is taken as no richer than at 1000 K and 1 bar, and all else is at 0 K. With the Fermi level less than 3.17 eV above the valence-band top its energy is below zero, so it would form until it had pushed the Fermi level back. No growth is in equilibrium with so unstable a crystal. Its own atoms' chemical potentials are on average 0.07 eV higher than those that are used, and one element's may be many times that, which would shift the formation energies, but not the levels.", "HSE06 often makes so wide a gap too narrow, by a few tenths of an eV or, in the widest, by over 2 eV, so levels may lie further from one edge or both than is given, and one just inside the true gap may be missed. The edges' error also passes into the formation energies of charged states, and of those with a shallow or localised carrier."]}, "run_times": {"this_property": ["Our DFT code, r²SCAN single point (13 atoms, 48 k-points): 8 s on 4 vCPUs (Intel Xeon 6975P-C).", "Our DFT code, HSE06 single point with band energies (13 atoms, 30 k-points, bands at 5 k-points): 40 s on 16 vCPUs (AMD EPYC).", "Our DFT code, r²SCAN single point with band energies (13 atoms, 135 k-points, bands at 4 k-points): 20 s on 4 vCPUs (Intel Xeon 6975P-C).", "Our DFT code, r²SCAN DFPT Γ-point phonons, permittivity and Born charges with their ground state (13 atoms, 48 k-points, further k-points of its own for the field's response): 5 s on one H100 GPU.", "pydefect, finite-size charge corrections, 10 runs: 2 to 3 s each on 4 vCPUs, summing to 24 s.", "Its runs, timed or not, include those on the perfect crystal, and any on an element, but not those behind its hull of competing phases."]}}